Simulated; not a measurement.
{"formula": "InSe", "space_group": "R3m", "property": "a dopant's or impurity's charge states, levels and formation energy", "of": {"defect": "S on Se's site", "site": ["Se", "3a", 0, 0, 0.2832]}, "series": ["Guests on Se's site in InSe (R3m)", "S on Se's site in different crystals"], "results": {"r²SCAN+rVV10": {"method": {"name": "r²SCAN+rVV10 supercell at one k-point, searched from several starting structures in PBEsol, corrected for its size, and set against HSE06's band edges, with the energies of the states that are stable or nearly so from a larger supercell of 128 atoms at four k-points", "program": "VASP 6.6.1 for the supercells and the alignment of the band edges, and our DFT code for the host's permittivities, gap in HSE06 and competing phases, with our own scripts for the search, the relaxations and the size correction", "known_error": "As it's run here, against 16 measured levels of s and p elements on a site (12 in Si or Ge), this method was 0.09 eV off on average, or 7% of the gap (34% at worst), where guessing mid-gap is 31% off. That passed our mark. It gave no value for 2 more. The tests of the method as it's run here weren't blind: the calculation, and our rules for which values count, were refined after results on those cases had been seen, though nothing was fitted to them. Formation energies were checked only for 8 interstitial 3d metals in Si, and were 0.43 eV (16%) from measured ones on average, and mostly too low.", "formation_energies": "They are VASP's, all lowered by 0.02 eV, which is our DFT code's difference from it on single points at a charge of 0, each with its own elements. That is because VASP's PAW files here are lighter."}, "values": {"host_band_gap_in_HSE06_eV": 1.16, "stable_charges": [0], "transition_levels": [], "formation_energy_with_fermi_level_at_valence_band_top_eV": {"0": 0.05}, "formation_energy_with_fermi_level_in_mid_gap_eV": 0.05, "growth_for_these_energies": {"favours_the_defect": "most", "chemical_potentials_from_elements_at_0_K_eV": {"S": -1.41, "Se": -1.31}, "in_equilibrium_with": ["solid InS from the Materials Project"]}}, "bader_charges": {"method": "Bader's partition of r²SCAN+rVV10's density in our DFT code, on VASP's structures and spins, in units of e. They are usually much smaller than formal charges.", "by_the_cell's_charge": {"0": {"guest": -0.92, "atom_that_it_replaces": -0.77, "nearest_neighbours": [{"element": "In", "count": 3, "mean_charge": 0.82, "in_the_perfect_crystal": 0.77}]}}}, "second_code": {"method": "Our DFT code repeated the stable states in r²SCAN+rVV10 as single points on VASP's structures and spins, with its own PAW files and its own energies of the elements. It then searched each for a lower electronic state, with the spin free and the atoms held. The structures, the band edges, any change in a larger supercell and any hydrogen-like estimate are taken from the first calculation, so those aren't checked.", "formation_energy_from_the_elements_in_mid_gap": {"VASP_eV": -0.04, "dft_eV": -0.06}, "search_by_charge": {"0": "It found no state more than 0.05 eV lower."}}}, "HSE06": {"method": {"name": "HSE06 supercell at one k-point, with the atoms relaxed from where r²SCAN+rVV10 left them after a search in PBEsol, and corrected for its size, with r²SCAN+rVV10's changes of energy in a larger supercell of 128 atoms at four k-points", "program": "Our DFT code, after the semilocal runs in VASP 6.6.1, with our own scripts for the search, the relaxations and the size correction", "known_error": "As it's run here, against 18 measured levels of s and p elements on a site (13 in Si or Ge), this method was 0.08 eV off on average, or 9% of the gap (36% at worst), and mostly too high, where guessing mid-gap is 32% off. That passed our mark. The tests of the method as it's run here weren't blind: the calculation, and our rules for which values count, were refined after results on those cases had been seen, though nothing was fitted to them."}, "values": {"host_band_gap_eV": 1.15, "stable_charges": [0], "transition_levels": []}}, "DD-RSH-CAM": {"method": {"name": "DD-RSH-CAM supercell at one k-point, with the atoms relaxed from where r²SCAN+rVV10 left them after a search in PBEsol, and corrected for its size, with r²SCAN+rVV10's changes of energy in a larger supercell of 128 atoms at four k-points", "program": "Our DFT code, after the semilocal runs in VASP 6.6.1, with our own scripts for the search, the relaxations and the size correction", "known_error": "As it's run here, against 16 measured levels of s and p elements on a site (13 in Si or Ge), this method was 0.10 eV off on average, or 10% of the gap (42% at worst), and mostly too high, where guessing mid-gap is 31% off. That passed our mark. It gave no value for 2 more. The tests of the method as it's run here weren't blind: the calculation, and our rules for which values count, were refined after results on those cases had been seen, though nothing was fitted to them."}, "values": {"host_band_gap_eV": 1.45, "stable_charges": [0], "transition_levels": []}}}, "agreement": "The functionals r²SCAN+rVV10, HSE06 and DD-RSH-CAM agree that this defect stays neutral, with no donor or acceptor level. These results aren't independent: the hybrids start from r²SCAN+rVV10's structures and spins, or from each other's, and try no other charge, and r²SCAN+rVV10 takes HSE06's band edges.", "formation_energy_from_the_elements_in_mid_gap": {"about": "The guest comes from its element at 0 K, and any atom that it replaces returns to its own, so no compound limits their chemical potentials. The Fermi level is in the middle of HSE06's gap, and each method has its own lowest charge there. The elements have r²SCAN's structures and magnetic orders in each method, but for weak moments and moves worth under 0.05 eV, and any change that r²SCAN found in a larger supercell is added in each. Unless it's noted otherwise, the r²SCAN and rev-vdW-DF2 values are VASP's, shifted by our DFT code's difference from it on single points in r²SCAN. The HSE06 value comes from the same code and supercells as its levels, with no dispersion forces. The rev-vdW-DF2 value comes from single points in VASP on r²SCAN's structures and spins, at each charge within 0.5 eV of the lowest in r²SCAN. HSE06's and rev-vdW-DF2's formation energies haven't been checked against measurements.", "r²SCAN+rVV10": {"program": "VASP, shifted towards our DFT code", "charge": 0, "energy_eV": -0.06}, "HSE06": {"program": "our DFT code", "charge": 0, "energy_eV": -0.03, "by_charge_with_fermi_level_at_valence_band_top_eV": {"0": -0.03}}, "rev-vdW-DF2": {"program": "VASP, shifted towards our DFT code", "charge": 0, "energy_eV": -0.12}, "agreement": {"on_the_sign": "too near zero to tell", "spread_eV": 0.09}}, "explaining_quantities": {"about": "These are for the first supercell, and the charges that came out stable, except those whose energy is only an estimate. Each functional relaxes from the last one's structure, and stops once it's predicted to gain under 8 meV more (16 in r²SCAN, after its first step), so distances may be a few hundredths of an Å off its own minimum, or still the last one's. One k-point can split bonds that should be equal, by as much as 6% for a soft centre in a narrow gap, and so a splitting of that size doesn't show a real distortion. A guest's move off its site may be false too. Orbitals are Kohn–Sham ones at the supercell's one k-point, which misses the band edges, and count from that functional's own valence-band top with no correction for the cell's charge, so they aren't transition levels. The nearest atoms needn't all be bonded.", "host_band_edges_on_r²SCAN+rVV10's_structure_with_the_mean_potentials_aligned": {"r²SCAN+rVV10": {"valence_band_top_eV": 0.0, "conduction_band_bottom_eV": 0.79}, "HSE06": {"valence_band_top_eV": -0.2, "conduction_band_bottom_eV": 0.96}}, "host_static_permittivity_in_r²SCAN_principal_values": [7.6, 10.7, 10.7], "r²SCAN+rVV10": {"moments_and_shares": "within VASP's atomic spheres", "nearest_atoms_of_the_replaced_atom_Å": {"In": [2.65, 2.65, 2.65]}, "by_charge": {"0": {"no_atom_moved_in_this_functional": true, "nearest_atoms_Å": {"In": [2.55, 2.55, 2.55]}, "guest_off_its_site_Å": 0.15, "largest_move_of_a_host_atom_Å": 0.04, "the_cell's_moment_μB": 0, "highest_filled_orbital": {"eV": -0.15, "percent_on_the_guest": 3}, "lowest_empty_orbital": {"eV": 1.61, "percent_on_the_guest": 2}}}}, "HSE06": {"moments_and_shares": "Hirshfeld's and Voronoi's, in our DFT code", "nearest_atoms_of_the_replaced_atom_Å": {"In": [2.64, 2.64, 2.64]}, "by_charge": {"0": {"no_atom_moved_in_this_functional": true, "nearest_atoms_Å": {"In": [2.54, 2.54, 2.54]}, "guest_off_its_site_Å": 0.15, "largest_move_of_a_host_atom_Å": 0.04, "the_cell's_moment_μB": 0, "highest_filled_orbital": {"eV": -0.16, "percent_on_the_guest": 2}, "lowest_empty_orbital": {"eV": 2.03, "percent_on_the_guest": 2}}}}, "DD-RSH-CAM": {"moments_and_shares": "Hirshfeld's and Voronoi's, in our DFT code", "nearest_atoms_of_the_replaced_atom_Å": {"In": [2.64, 2.64, 2.64]}, "by_charge": {"0": {"no_atom_moved_in_this_functional": true, "nearest_atoms_Å": {"In": [2.54, 2.54, 2.54]}, "guest_off_its_site_Å": 0.15, "largest_move_of_a_host_atom_Å": 0.04, "the_cell's_moment_μB": 0, "highest_filled_orbital": {"eV": -0.19, "percent_on_the_guest": 2}, "lowest_empty_orbital": {"eV": 2.32, "percent_on_the_guest": 3}}}}}, "structure": {"host": {"relaxed_in": "r²SCAN+rVV10", "relaxed_by": "our DFT code", "cell": {"a": 4.019, "c": 25.252}, "sites": [["In", "3a", 0, 0, 0], ["In", "3a", 0, 0, 0.1103], ["Se", "3a", 0, 0, 0.2832], ["Se", "3a", 0, 0, 0.4938]], "starting_structure": "a calculated one from the Materials Project"}, "defect_in_r²SCAN+rVV10": {"supercell_vectors_Å": [[-8.038, 2.32, -8.417], [-2.01, -8.122, -8.417], [-10.048, 1.16, 8.417]], "the_16_nearest_atoms_from_the_guest_by_charge_Å": {"0": [["In", 1.98, 1.14, 1.13], ["In", 0.0, -2.29, 1.12], ["In", -1.98, 1.14, 1.12], ["Se", 0.0, 2.31, -3.23], ["Se", -2.01, -1.17, -3.23], ["Se", 2.02, -1.16, -3.23], ["Se", 2.0, 3.46, -0.15], ["Se", 4.0, -0.01, -0.15], ["Se", -4.0, -0.01, -0.16], ["Se", -2.0, 3.46, -0.16], ["Se", -1.99, -3.47, -0.15], ["Se", 2.0, -3.47, -0.15], ["In", 0.0, -0.01, -4.5], ["In", -2.0, 1.16, 3.91], ["In", 0.0, -2.31, 3.91], ["In", 2.01, 1.15, 3.92]]}}}, "notes": {"on all the methods": ["Charges from +2 to −2 were calculated, in a supercell of 48 atoms whose images lie 11.9 Å apart. There, at one mean-value k-point, away from Γ, VASP relaxed 36 defect structures with PBEsol, and then, with r²SCAN+rVV10, the best at each charge that the defect held. A relaxation stops, often at its first step in the second functional, once it is predicted to gain under 4 meV more in the first or 8 meV in the second (16 after its first step), and that gain is counted. One that runs out of steps may have up to 50 meV left. The size correction (after Kumagai and Oba) uses a static permittivity of 7.6 to 10.7 by axis. Of the structures in PBEsol, 4 began from random distortions on the reported site, at a charge of 0. Where PBEsol left other forms near the best there, the lowest few were relaxed in r²SCAN+rVV10 too. That stage found no clearly lower state that is counted. Each of two sites of Se had its own search through the charges. The numbers here are for the site Se1, on which the defect costs least in r²SCAN+rVV10, to within 0.1 eV, in mid-gap.", "The levels on the other site are only for information, and are from r²SCAN+rVV10's energies in the first supercell, counted from HSE06's valence-band top. On Se2 it costs as much in mid-gap, and has no level in the gap.", "An electron that might trap itself beside it wasn't sought.", "Only the nearest neighbours are listed, so longer bonds may be left out.", "An element's sites are numbered in the order in which the structure lists them.", "Every value leaves out spin–orbit coupling, which in r²SCAN+rVV10 narrows the host's gap by 0.02 eV (3%).", "The host was relaxed with its symmetry kept. On a coarser k-mesh that both codes took, VASP's gap with the supercell's PAW files differs from our DFT code's in HSE06 by −0.017 eV (−1.5%), and in DD-RSH-CAM by −0.008 eV (−0.5%).", "DD-RSH-CAM's share of exact exchange comes from the electronic permittivity in r²SCAN, and wasn't made self-consistent. Fitted to the screening in the random-phase approximation on r²SCAN's bands, its inverse range is 1.18 Å⁻¹.", "The search can still miss a lower structure. In 91 settled defects of a random sample, twelve further random starting structures at each charge that they held lowered the least energy at some Fermi level by over 0.1 eV in 11, in r²SCAN's first supercell. The median of those falls was 0.4 eV (17% of the gap), and the largest 1.9 eV. Counting unstable charges too, 27 of 424 states fell by over 0.1 eV. This record's values include no such further random structures.", "To scale any error here, 0.1 eV is 8.7% of this crystal's gap in HSE06. The tests and other runs of ours that the methods' notes cite mostly used earlier builds of the programs."], "on r²SCAN+rVV10": ["Aligned by the mean electrostatic potential, HSE06's valence-band top lies 0.20 eV below r²SCAN+rVV10's, and its conduction-band bottom 0.17 eV above r²SCAN+rVV10's, whose gap is 0.79 eV with the supercell's settings. Unless it is said below, a deep level stays put while those edges move, so its depth changes by that edge's shift.", "With r²SCAN+rVV10, VASP also relaxed the states that are stable or nearly so in a larger supercell, of 128 atoms whose images lie 16.1 Å apart, and corrected them likewise. That changed their energies by 0.00 eV at 0. In that cell they and the perfect crystal were last relaxed with four k-points in place of one, which by itself changed their energies by up to 0.01 eV. The results include those changes, while the structures are the first cell's. Any other charge takes the change of the nearest one that was repeated. Counting from the valence-band top, the first cell alone gave no level in the gap.", "The defect is neutral at every Fermi level, with no level in the gap.", "At a charge of 0, it has 3 In at 2.55 Å, where Se had 3 In at 2.64 Å.", "With the Fermi level at the valence-band top, the formation energy is 3.82 eV at a charge of −2. By these runs that charge is never stable, and in a larger cell the defect may not keep it.", "The chemical potentials rest on energies at 0 K in r²SCAN+rVV10, by our DFT code, of the elements, the host and any competing phases, each relaxed within its symmetry and searched for lower magnetic states in small cells. Those phases were picked from lists of known and predicted crystals by earlier calculations and learned potentials' estimates, so one may have been missed. Unmeasured cells that seem to be only the host with a little of the guest weren't counted.", "The formation energy depends only on the difference between the two chemical potentials, and other pairs may give the same."], "on HSE06": ["Our DFT code then relaxed the perfect cell and two of the defect's structures in HSE06, on the same lattice but without dispersion forces. The perfect cell's atoms moved by up to 0.02 Å, which gained 0.04 eV, and the defect's structures were given the same moves beforehand. The valence-band top and the gap of 1.15 eV are HSE06's by our DFT code for the crystal's own cell, whose atoms were relaxed likewise, but on a k-mesh and with its symmetry kept. That narrowed the gap by 0.01 eV.", "At each structure's end our DFT code searched for a lower electronic state, with the net spin free. The atoms were held in that search, so it can miss a state that is lower only once they have moved. For the states that count it found none more than 0.03 eV lower.", "With r²SCAN+rVV10, VASP also relaxed the states that are stable or nearly so in a larger supercell, of 128 atoms whose images lie 16.1 Å apart, and corrected them likewise. That changed their energies by 0.00 eV at 0. In that cell they and the perfect crystal were last relaxed with four k-points in place of one, which by itself changed their energies by up to 0.01 eV. HSE06 wasn't run in that cell, and its energies at those charges are given the same changes. Any other charge takes the change of the nearest one that was repeated.", "The defect is neutral at every Fermi level, with no level found in the gap. No positive state was found to be stable in the gap. No negative state was found to be stable in the gap.", "Counting from the valence-band top, the study from r²SCAN+rVV10's energies, in HSE06's gap of 1.16 eV on r²SCAN's structure, has no level in the gap.", "At a charge of 0, it has 3 In at 2.54 Å, where Se had 3 In at 2.63 Å.", "The defect's own relaxation in HSE06 gained 0.00 eV at 0 and 0.01 eV at −2."], "on DD-RSH-CAM": ["Our DFT code then relaxed the perfect cell and two of the defect's structures in DD-RSH-CAM, on the same lattice but without dispersion forces. The perfect cell's atoms moved by up to 0.01 Å, which gained 0.04 eV, and the defect's structures were given the same moves beforehand. The valence-band top and the gap of 1.45 eV are DD-RSH-CAM's by our DFT code for the crystal's own cell, whose atoms were relaxed likewise, but on a k-mesh and with its symmetry kept. That narrowed the gap by 0.03 eV. DD-RSH-CAM's share of exact exchange falls from 100% at short range to 14% at long range, which is the inverse of the crystal's electronic permittivity, and is half way between at 0.4 Å.", "At each structure's end our DFT code searched for a lower electronic state, with the net spin free. The atoms were held in that search, so it can miss a state that is lower only once they have moved. For the states that count it found none more than 0.03 eV lower.", "With r²SCAN+rVV10, VASP also relaxed the states that are stable or nearly so in a larger supercell, of 128 atoms whose images lie 16.1 Å apart, and corrected them likewise. That changed their energies by 0.00 eV at 0. In that cell they and the perfect crystal were last relaxed with four k-points in place of one, which by itself changed their energies by up to 0.01 eV. DD-RSH-CAM wasn't run in that cell, and its energies at those charges are given the same changes. Any other charge takes the change of the nearest one that was repeated.", "The defect is neutral at every Fermi level, with no level found in the gap. No positive state was found to be stable in the gap. No negative state was found to be stable in the gap.", "Counting from the valence-band top, the study from r²SCAN+rVV10's energies, in HSE06's gap of 1.2 eV, has no level in the gap.", "At a charge of 0, it has 3 In at 2.54 Å, where Se had 3 In at 2.63 Å.", "The defect's own relaxation in DD-RSH-CAM gained 0.00 eV at 0 and 0.00 eV at −2."]}, "run_times": ["HSE06 single point, with a search for lower states, in our DFT code (48 atoms): 154 s on 8 vCPUs (AMD EPYC).", "HSE06 relaxation, with a search for lower states, in our DFT code, 3 runs (48 atoms): 122 to 355 s each on 8 vCPUs (AMD EPYC, Intel Xeon).", "HSE06 band edges of the host in our DFT code (4 atoms): 7 s on 16 vCPUs (AMD EPYC).", "HSE06 relaxation of the host's own cell in our DFT code (4 atoms): 19 s on 8 vCPUs (Intel Xeon).", "HSE06 band edges of the host in our DFT code (4 atoms): 14 s on 8 vCPUs (Intel Xeon).", "DD-RSH-CAM single point, with a search for lower states, in our DFT code (48 atoms): 212 s on 8 vCPUs (AMD EPYC).", "DD-RSH-CAM relaxation, with a search for lower states, in our DFT code, 3 runs (48 atoms): 170 to 900 s each on 8 vCPUs (AMD EPYC, Intel Xeon).", "DD-RSH-CAM band edges of the host in our DFT code (4 atoms): 10 s on 16 vCPUs (AMD EPYC).", "DD-RSH-CAM relaxation of the host's own cell in our DFT code (4 atoms): 23 s on 8 vCPUs (Intel Xeon).", "DD-RSH-CAM band edges of the host in our DFT code (4 atoms): 13 s on 8 vCPUs (AMD EPYC).", "HSE06 single point of a reference in our DFT code, 2 runs (3 to 32 atoms): 17 to 44 s each on 8 vCPUs (AMD EPYC).", "r²SCAN+rVV10 single point, with a search for lower states, in our DFT code, 2 runs (48 atoms): 53 to 144 s each on 8 vCPUs (AMD EPYC, Intel Xeon).", "r²SCAN+rVV10 single point of a reference in our DFT code, 2 runs (3 to 32 atoms): 3 to 9 s each on 8 vCPUs (AMD EPYC, Intel Xeon)."]}